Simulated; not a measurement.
{"formula": "ZnGa2S4", "space_group": "I-4", "property": "point defect", "of": {"defect": "S on Zn's site"}, "method": {"name": "HSE06 supercell at one k-point, with the atoms held where r²SCAN left them after a search in PBEsol, and corrected for its size", "program": "VASP 6.6.1, with our DFT code for the band gap and the permittivities, and pydefect 0.10.1 for the correction", "known_error": "This sort of defect wasn't checked systematically, but donors' levels deeper than 0.1 eV were 0.3 eV from measured ones on average, and anion vacancies' 0.5 eV."}, "notes": ["Charges from +4 to −2 were calculated, in a supercell of 56 atoms whose images lie 10.6 Å apart. There, at one mean-value k-point, away from Γ, VASP relaxed 28 defect structures with PBEsol, and then, with r²SCAN, the best at each charge that the defect held. A relaxation stops, often at its first step in the second functional, once it is predicted to gain under 4 meV more in the first or 8 meV in the second, and that gain is counted. One that runs out of steps may have up to 50 meV left. The size correction (after Kumagai and Oba) uses a static permittivity of 8.4 to 8.9 by axis.", "Only the nearest neighbours are listed, so longer bonds may be left out.", "The remaining notes are on the crystal's structure and ground state.", "The gap in r²SCAN is typically 20 to 30% too narrow, by our tests."], "caution": "Some of these results are doubtful; see the notes after them.", "values": {"host_band_gap_eV": 3.54, "stable_charges": null, "transition_levels": [{"charges": "+3/+1", "above_valence_band_eV": null, "below_conduction_band_eV": null}, {"charges": "+1/0", "above_valence_band_eV": 0.74, "below_conduction_band_eV": 2.8}, {"charges": "0/-2", "above_valence_band_eV": 2.21, "below_conduction_band_eV": 1.33}]}, "structure": {"cell": {"a": 5.311, "c": 10.399}, "sites": [["Zn", "2a", 0, 0, 0], ["Ga", "2b", 0, 0, 0.5], ["Ga", "2c", 0, 0.5, 0.25], ["S", "8g", 0.241, 0.2503, 0.6301]], "relaxed_in": "r²SCAN", "starting_structure": "a calculated one from the Materials Project"}, "ground_state": {"method": "r²SCAN", "program": "our DFT code", "energy_above_hull_meV_per_atom": 0, "magnetic_order": "none"}, "notes_on_the_results": {"notes": ["VASP then ran HSE06 on seven of the defect's structures and on the perfect cell, with the atoms held. Those are the states that were stable in r²SCAN or might become so, and the hybrid hasn't tested any other charge. The valence-band top is the perfect cell's highest level, moved by r²SCAN's step from its k-point to the true top, and the gap of 3.5 eV is HSE06's by our DFT code.", "At a charge of +2 it was run only without spin, between two states that have spin. So a lower state there may have been missed, and the level that skips it isn't settled.", "As the Fermi level rises through the gap, the defect's charge seems to go from +3 to +1, then 0, then −2. (+3/+1) isn't settled, and came out 0.34 eV above the valence-band top and 3.20 eV below the conduction-band bottom. It takes more than one electron at once (negative U), and there the charge +2 lies 0.25 eV higher. (+1/0) lies 0.74 eV above the valence-band top and 2.80 eV below the conduction-band bottom. (0/−2) lies 2.21 eV above the valence-band top and 1.33 eV below the conduction-band bottom. It takes more than one electron at once, but there the charge −1 lies 0.07 eV higher, so near that a negative U isn't shown.", "Counting from the valence-band top, the study from r²SCAN's energies, in the same gap, has (+3/+1) at 0.20 eV; (+1/0) at 0.85 eV; (0/−1) at 2.14 eV; (−1/−2) at 2.18 eV.", "At a charge of +3, with one unpaired electron and 80% of the atoms' spin on two S, it has 2 S at 2.05 to 2.10 Å, where Zn had 4 S at 2.34 Å (of which 2 S are now 2.81 to 3.25 Å away), and lies 0.4 Å off the site, and 2 S atoms have moved 0.7 to 0.8 Å off their sites, and two S have formed a bond of 2.10 Å. At a charge of +1, with one unpaired electron and 82% of the atoms' spin on three S, it has 2 S at 2.07 to 2.13 Å, where Zn had 4 S at 2.34 Å (of which 2 S are now 2.85 to 2.92 Å away), and lies 0.5 Å off the site. At a charge of 0, it has 2 S at 2.11 to 2.16 Å, where Zn had 4 S at 2.34 Å (of which 2 S are now 2.74 to 3.24 Å away), and lies 0.9 Å off the site. At a charge of −2, it has 1 S at 2.08 Å and 1 Ga at 2.25 Å, where Zn had 4 S at 2.34 Å (of which 3 S are now 2.79 to 3.35 Å away), and lies 1.5 Å off the site, and one S atom has moved 0.9 Å away from the defect's site.", "HSE06 often makes so wide a gap too narrow, by a few tenths of an eV or, in the widest, by over 2 eV, so levels may lie further from one edge or both than is given, and one just inside the true gap may be missed."]}, "run_times": {"this_property": ["Our DFT code, r²SCAN single point (7 atoms, 75 k-points): 6 s on 4 vCPUs (AMD EPYC).", "Our DFT code, HSE06 single point with band energies (7 atoms, 75 k-points, bands at 3 k-points): 35 s on 16 vCPUs (AMD EPYC).", "Our DFT code, r²SCAN single point with band energies (7 atoms, 128 k-points, bands at 4 k-points): 7 s on 4 vCPUs (AMD EPYC).", "Our DFT code, r²SCAN DFPT Γ-point phonons, permittivity and Born charges with their ground state (7 atoms, 5×5×5 k-mesh, further k-points of its own for the field's response): 15 s on 16 vCPUs (AMD EPYC).", "pydefect, finite-size charge corrections, 34 runs: 2 to 4 s each on 4 vCPUs, summing to 90 s.", "Its runs, timed or not, include those on the perfect crystal, and the semilocal search for the defect's structures."]}}